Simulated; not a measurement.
{"formula": "AgGeTaO5", "space_group": "C2/c", "property": "large polarons", "method": {"name": "r²SCAN, by Fröhlich's model and Feynman's solution of it, from the band masses, the Born charges and the vibrations at Γ", "program": "dft", "known_error": "In our tests on six simple semiconductors and halides, the electrons' coupling lay within 20% of the value that follows from measurements in five (listed by Devreese, arXiv:cond-mat/0004497) and was half of it in CuCl (whose measured phonon we took from memory), and holes, edges of d or f bands and compounds of Pb, Bi or Po weren't tested."}, "notes": ["Spin–orbit coupling is left out. Where an edge is made of the levels of Ta, other than s levels, it can change that carrier's mass severalfold, and the other values change with the mass.", "Masses are in electron masses, at the polar phonons' energy from each band edge, and α is the Fröhlich coupling. The model leaves out short-range forces, which can trap a carrier whatever its α.", "Here k is in the reciprocal vectors of the cell that is given.", "The remaining notes are on the crystal's structure and ground state.", "r²SCAN puts Cu's and Ag's filled d levels too high, so such a compound's gap is typically 0.8 to 1.5 eV too narrow, and can close."], "caution": "Some of these results are doubtful; see the notes after them.", "values": {"electron_frohlich_coupling": null, "electron_polaron_binding_meV": null, "electron_polaron_mass_m_e": null, "hole_frohlich_coupling": null, "hole_polaron_binding_meV": null, "hole_polaron_mass_m_e": null, "mean_longitudinal_polar_phonon_meV": null}, "structure": {"cell": {"a": 6.909, "b": 9.01, "c": 7.466, "beta": 115.14}, "sites": [["Ag", "4e", 0, 0.3285, 0.25], ["Ge", "4e", 0, 0.6841, 0.25], ["Ta", "4a", 0, 0, 0], ["O", "4e", 0, 0.0629, 0.25], ["O", "8f", 0.0953, 0.2036, 0.6129], ["O", "8f", 0.199, 0.4345, 0.9091]], "relaxed_in": "r²SCAN", "starting_structure": "a calculated one from the Open Quantum Materials Database"}, "ground_state": {"method": "r²SCAN", "program": "dft", "energy_above_hull_meV_per_atom": 9, "magnetic_order": "none"}, "notes_on_the_results": {"notes": ["A polar vibration is so soft that the coupling depends on small errors in the forces. The lowest polar one lies at 17 cm⁻¹, and its kinetic energy is 42% Ag, 22% Ta, 18% Ge and 18% O. Adding (2.5 meV)² to the square of each vibration's energy changes the coupling by more than our limit of 8%.", "ε∞ is 4.30 and ε₀ is too large to be sure of, and 1/ε∞ − 1/ε₀, as a mean over directions, is 0.218. The longitudinal polar modes that screen most lie between 9 and 107 meV. One mean stands for them only roughly. Of all this, only ε∞ counts as a value.", "Electrons, at Γ: the conductivity mass is 0.59, and α uses ⟨√m⟩² = 0.60. Summed over the polar modes, α is 3.19, and with a mean phonon of 48 meV the length √(ħ/2mω) is 11.5 Å. The polaron is bound by 161 meV, and its mass is 1.2. None of these numbers for the electrons counts as a value, since they rest on that soft vibration.", "Holes, at a point near k = (0, 0.6, 0): the conductivity mass is 5.4, and α uses ⟨√m⟩² = 5.8. Summed over the polar modes, α is 9.91, and with a mean phonon of 48 meV the length √(ħ/2mω) is 3.7 Å. The polaron is bound by 642 meV, and its mass is 820. The polaron's binding and mass are unsure, since so strongly coupled a carrier may well trap itself and hop, which a large polaron's model doesn't describe. None of these numbers for the holes counts as a value, since they rest on that soft vibration, and since in r²SCAN another valley at a point near k = (0.32, 0, 0.01), or a flat stretch of the band, lies within 0.05 eV of their edge, and the model leaves that out.", "The lowest vibration at Γ, at 17 cm⁻¹, is too near zero to tell whether the crystal would distort."]}, "run_times": {"this_property": ["r²SCAN DFPT Γ-point phonons, permittivity and Born charges with their ground state (16 atoms, 84 k-points, further k-points of its own for the field's response): 50 s on 16 vCPUs (AMD EPYC).", "r²SCAN single point with band energies, 2 runs (16 atoms, 45 k-points): 12 s (bands at 105 k-points) and 13 s (bands at 197 k-points) on 16 vCPUs (AMD EPYC).", "r²SCAN single point with band energies, 3 runs (16 atoms, 45 k-points): from 7 s (bands at 1 k-point) to 9 s (bands at 10 k-points) on 4 vCPUs (AMD EPYC), summing to 24 s.", "Together these used 22 vCPU-minutes."]}}